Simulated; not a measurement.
{"formula": "C20H44Li2N4", "space_group": "P-1", "property": "point defect", "of": {"defect": "N vacancy", "site": ["N", "2i", 0.1058, 0.5856, 0.2078]}, "method": {"name": "r²SCAN+rVV10 supercell at one k-point, searched from several starting structures in PBEsol, corrected for its size, and set against HSE06's band edges", "program": "VASP 6.6.1, with our DFT code for the band edges and the permittivity, and pydefect 0.10.1 for the correction", "known_error": "Seven anion vacancies' levels were 0.6 eV from measured ones on average; formation energies were 0.5 eV off for Schottky and Frenkel pairs, nearly all in halides, and a like calculation of neutral oxygen vacancies was 0.8 eV off."}, "notes": ["Charges from +3 to −1 were calculated, in a supercell of 140 atoms whose images lie 9.5 Å apart. There, at one mean-value k-point, away from Γ, VASP relaxed 16 defect structures with PBEsol, and then, with r²SCAN+rVV10, the best at each charge that the defect held. A relaxation stops, often at its first step in the second functional, once it is predicted to gain under 4 meV more in the first or 8 meV in the second, and that gain is counted. One that runs out of steps may have up to 50 meV left. The size correction (after Kumagai and Oba) uses a static permittivity of 2.8 to 3.0 by axis.", "The remaining notes are on the crystal's structure and ground state.", "The gap in r²SCAN+rVV10 is typically 20 to 30% too narrow, by our tests."], "caution": "Some of these results are doubtful; see the notes after them.", "values": {"host_band_gap_eV": 4.34, "stable_charges": [1, -1], "further_charges_may_be_stable": true, "transition_levels": [{"charges": "+1/-1", "above_valence_band_eV": 2.65, "below_conduction_band_eV": 1.69}], "formation_energy_with_fermi_level_at_valence_band_top_eV": {"+1": -0.32, "0": 2.35, "-1": 4.99}, "formation_energy_with_fermi_level_in_mid_gap_eV": 1.85, "growth_for_these_energies": {"chemical_potentials_from_elements_at_0_K_eV": {"N": -0.49}, "in_equilibrium_with": ["the phases into which the crystal would decompose, in its place", "elemental C", "solid CH₄ from the Materials Project", "solid NH₃ from the Materials Project"]}, "capture_of_a_carrier": {"charge_before": -1, "captures": "hole", "zero_phonon_line_eV": 2.63, "relaxation_energy_eV": 1.15, "mean_phonon_energy_meV": null, "huang_rhys_factor": null, "classical_barrier_to_nonradiative_capture_eV": null, "emission_peak_if_radiative_eV": 1.48, "emission_width_at_300_K_eV": 0.69}}, "structure": {"cell": {"a": 7.674, "b": 8.805, "c": 9.04, "alpha": 108.26, "beta": 111.68, "gamma": 91.66}, "sites": [["Li", "2i", 0.0519, 0.3752, 0.0087], ["C", "2i", 0.0004, 0.4388, 0.6948], ["C", "2i", 0.043, 0.2803, 0.5921], ["C", "2i", 0.0923, 0.0109, 0.9886], ["C", "2i", 0.1399, 0.8369, 0.5296], ["C", "2i", 0.1853, 0.5558, 0.8068], ["C", "2i", 0.2572, 0.2382, 0.2498], ["C", "2i", 0.2627, 0.8544, 0.4348], ["C", "2i", 0.2862, 0.6871, 0.3296], ["C", "2i", 0.3513, 0.191, 0.0186], ["C", "2i", 0.4223, 0.709, 0.2486], ["N", "2i", 0.1058, 0.5856, 0.2078], ["N", "2i", 0.1878, 0.1803, 0.0639], ["H", "2i", 0.0647, 0.9706, 0.8536], ["H", "2i", 0.0854, 0.5089, 0.4011], ["H", "2i", 0.1257, 0.3059, 0.5241], ["H", "2i", 0.1324, 0.2267, 0.6822], ["H", "2i", 0.1105, 0.9549, 0.5938], ["H", "2i", 0.1389, 0.2401, 0.2889], ["H", "2i", 0.1625, 0.6755, 0.8745], ["H", "2i", 0.1884, 0.9346, 0.0448], ["H", "2i", 0.1958, 0.9189, 0.3473], ["H", "2i", 0.2186, 0.7887, 0.6291], ["H", "2i", 0.2614, 0.5736, 0.7309], ["H", "2i", 0.2784, 0.5091, 0.9014], ["H", "2i", 0.3062, 0.1407, 0.8811], ["H", "2i", 0.3332, 0.362, 0.3018], ["H", "2i", 0.3532, 0.1608, 0.3032], ["H", "2i", 0.359, 0.6293, 0.425], ["H", "2i", 0.3651, 0.7728, 0.1592], ["H", "2i", 0.4018, 0.9268, 0.5244], ["H", "2i", 0.4165, 0.3176, 0.0637], ["H", "2i", 0.4494, 0.5925, 0.1792], ["H", "2i", 0.4605, 0.1249, 0.077], ["H", "2i", 0.4412, 0.2201, 0.6548]], "relaxed_in": "r²SCAN+rVV10", "starting_structure": "a measured one from the Crystallography Open Database"}, "ground_state": {"method": "r²SCAN+rVV10", "program": "our DFT code", "energy_above_hull_meV_per_atom": 102, "magnetic_order": "none"}, "notes_on_the_results": {"notes": ["Aligned by the mean electrostatic potential, HSE06's valence-band top lies 0.54 eV below r²SCAN+rVV10's, and its conduction-band bottom 0.40 eV above r²SCAN+rVV10's, whose gap is 3.40 eV with the supercell's settings. Unless it is said below, a deep level stays put while those edges move, so its depth changes by that edge's shift.", "The level (+1/−1) takes more than one electron at once, but there the charge 0 lies 0.02 eV higher, so near that a negative U isn't shown.", "At a charge of +1, one H atom nearby moves 1.9 Å, and then has 1 C at 1.10 Å, while 4 other H atoms move 1.1 to 1.7 Å towards the site, and two C have formed a bond of 1.56 Å. At a charge of −1, one H atom nearby moves 1.1 Å, and then has 1 C at 1.11 Å, while 10 other H atoms move 0.5 to 1.1 Å.", "By these energies the crystal can't form from H₂ and N₂ at 1000 K and 1 bar (−0.71 eV for H and −1.03 eV for N), so, of the growths that its competing phases allow, the one that needs the least of those gases is taken, whether or not it is the best. These energies put the crystal 102 meV per atom above its competing phases of other formulas, so it is taken as level with them, which narrows the chemical potentials' range or fixes them.", "At a charge of −1 the defect can capture a hole from the valence-band top, which frees 2.63 eV. The atoms then rearrange, by 18.4 amu^½ Å in mass-weighted distance, and give 1.15 eV to phonons, so the emission peaks at 1.48 eV. Of that relaxation, 0.07 eV is the correction for the cell's size, mostly for the ions' polarisation beyond it. The motion and its forces are only those within the cell. An atom moves by 1.5 Å or more, so that distance is too long if a like site lies nearer. By the forces that set off that motion, the phonons' mean energy is 64 meV, and so the Huang–Rhys factor is 18. That makes the band 0.64 eV wide at half its height in the cold, and 0.69 eV at 300 K. The two states' parabolas cross 0.48 eV up, which is the classical barrier to capture without light. Any error in HSE06's gap passes into these energies. This capture is at the level (0/−1), 2.63 eV above the valence-band top and 1.71 eV below the conduction-band bottom. That isn't among the levels above, since the state at a charge of 0 misses being stable by 0.02 eV where it comes nearest. In that state, with one unpaired electron and 58% of the atoms' spin on one Li and three C, one H atom nearby moves 2.4 Å, and then has 1 C at 1.10 Å, while 3 other H atoms move 1.4 to 1.9 Å, and two C have formed a bond of 1.56 Å. One pair of parabolas doesn't describe so long a move, so the phonons' energy, the Huang–Rhys factor and the barrier can't be trusted. The hole is taken from its band's edge, though by this method it first traps itself in this crystal, by 0.21 eV, which would lower the zero-phonon line by as much. In our tests in GaN, this method's emission peaks were 0.15 to 0.9 eV too low.", "At a charge of −1 at least one starting structure didn't settle, or rearranged the whole cell, and is left out. It didn't settle on every site, so a lower one may have been missed.", "A separate search, for the crystal's doping limits, found this defect lower, with a formation energy at the valence-band top of 2.81 eV at a charge of −1, though perhaps on another site. So a stable charge or a level may be missing or wrong here.", "With the Fermi level less than 0.32 eV above the valence-band top its energy is below zero, so it would form until it had pushed the Fermi level back. No growth is in equilibrium with so unstable a crystal. Its own atoms' chemical potentials are on average 0.10 eV higher than those that are used, and one element's may be many times that, which would shift the formation energies, but not the levels.", "Only the nearest neighbours are listed, so longer bonds may be left out. HSE06 often makes so wide a gap too narrow, by a few tenths of an eV or, in the widest, by over 2 eV, so levels may lie further from one edge or both than is given, and one just inside the true gap may be missed. The edges' error also passes into the formation energies of charged states, and of those with a shallow or localised carrier.", "The remaining notes are on the crystal's structure and ground state.", "Its volume ends 6% smaller than in the measured structure from which it began. The calculation leaves out thermal and zero-point expansion."]}, "run_times": {"this_property": ["Our DFT code, r²SCAN single point, 2 runs (70 atoms): 7 s (3×3×3 k-mesh) and 21 s (80 k-points) on 16 vCPUs (AMD EPYC).", "Our DFT code, r²SCAN single point with band energies, 3 runs (70 atoms, 3×3×3 k-mesh): from 16 s (bands at 59 k-points) to 35 s (bands at 107 k-points) on 16 vCPUs (AMD EPYC), summing to 73 s.", "Our DFT code, HSE06 single point with band energies (70 atoms, 12 k-points, bands at 3 k-points): 2.4 min on 16 vCPUs (AMD EPYC).", "Our DFT code, r²SCAN single point with band energies (70 atoms, 36 k-points, bands at 4 k-points): 6 s on 16 vCPUs (AMD EPYC).", "Our DFT code, r²SCAN DFPT Γ-point phonons, permittivity and Born charges with their ground state (70 atoms, 3×3×3 k-mesh, further k-points of its own for the field's response): 1.7 min on 16 vCPUs (AMD EPYC).", "pydefect, finite-size charge corrections, 19 runs: 2 to 4 s each on 4 vCPUs (AMD EPYC), summing to 44 s.", "Its runs, timed or not, include those on the perfect crystal, and any on an element, but not those behind its hull of competing phases."]}}